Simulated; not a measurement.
{"formula": "Au6GaGe", "space_group": "P-1", "property": "orbital make-up of the electronic states", "method": {"name": "r²SCAN, with Löwdin's projections of the states", "program": "our DFT code", "known_error": "In our tests on 61 crystals, our DFT code and VASP agreed within 0.05 eV on a centre and 1 point on a share nine times in ten, but another choice of orbitals often changes a share by 10 to 60% of itself, and typically moves a centre by 0.1 eV, or by 0.3 for an early metal's d and 0.7 for a metal's p."}, "notes": ["Our DFT code projects the states on free atoms' orbitals, made orthogonal by Löwdin's method, and our own script averages over energy, so counts and shares are approximate.", "A shell's centre is the mean energy of the middle 80% of its filled states, over all its element's atoms, and its marks are the means around their 10% and 90% points. Its count includes its share of the bonds, so a formally empty shell has one too.", "Energies are from the Fermi level, and states are counted down to −12 eV, or −17 for Ga 4s, Ga 4p, Ge 4s and Ge 4p. A shell may have gaps between its marks, so its centre is a mean and needn't be a level. Weight in a distant band can pull a mark far out, and the centre too.", "Densities of states are of both spins, and are converged to about 5%, except beside narrow peaks and in dips. Those at the Fermi level are averaged over about 0.1 eV, so beside a steep edge they take in its tail.", "These states are calculated without spin–orbit coupling, which would split Au 5d.", "The remaining notes are on the crystal's structure and ground state.", "The crystal's structure is within 0.1 Å of space group C2/m."], "caution": "Some of these results are doubtful; see the notes after them.", "structure": {"cell": {"a": 5.079, "b": 5.098, "c": 6.455, "alpha": 111.48, "beta": 111.46, "gamma": 90.83}, "sites": [["Au", "2i", 0.1049, 0.6729, 0.2464], ["Au", "2i", 0.2836, 0.2894, 0.4901], ["Au", "2i", 0.3321, 0.8995, 0.7533], ["Ga", "1a", 0, 0, 0], ["Ge", "1e", 0.5, 0.5, 0]], "relaxed_in": "r²SCAN", "starting_structure": "a calculated one from the Alexandria database"}, "values": {"filled_shells": {"Au 5d": {"electrons_per_atom": 9.7, "centre_eV": -4.54, "lower_mark_eV": -6.4, "upper_mark_eV": -2.7}, "Ga 4s": {"electrons_per_atom": 1.4, "centre_eV": -6.42, "lower_mark_eV": -9.2, "upper_mark_eV": -0.9}, "Ga 4p": {"electrons_per_atom": 2.3, "centre_eV": -4.37, "lower_mark_eV": -8.0, "upper_mark_eV": -0.7}, "Ge 4s": {"electrons_per_atom": 1.8, "centre_eV": -7.87, "lower_mark_eV": -10.6, "upper_mark_eV": -1.5}, "Ge 4p": {"electrons_per_atom": 2.6, "centre_eV": -4.18, "lower_mark_eV": -7.4, "upper_mark_eV": -0.6}}, "states_at_the_fermi_level_per_eV_per_atom": 0.25, "mean_states_per_eV_per_atom_in_ranges_from_the_fermi_level": {"−1.5 to 0 eV": 0.33, "−0.3 to 0 eV": 0.27, "0 to 0.3 eV": 0.28, "0 to 1.5 eV": 0.27}, "shares_at_the_fermi_level_percent": {"Au 5d": 22, "Ge 4p": 18, "Ga 4p": 12, "Ga 4s": 5, "Ge 4s": 1, "the rest": 42}, "states_at_the_fermi_level_per_eV_per_atom_of_its_element": {"Au 5d": 0.074, "Ga 4s": 0.1, "Ga 4p": 0.24, "Ge 4s": 0.023, "Ge 4p": 0.37}}, "ground_state": {"method": "r²SCAN", "program": "our DFT code", "energy_above_hull_meV_per_atom": 73, "magnetic_order": "none"}, "notes_on_the_results": {"notes": ["Within 1.5 eV of the Fermi level the density of states, per eV and atom and averaged over about 0.1 eV, is highest (0.39) at −1.25 eV. Within 1.5 eV of the Fermi level it is lowest (0.19) at +0.90 eV.", "The rest of the states lies in shells that aren't named, such as most elements' outer s, or in no orbital, as between the atoms. At the Fermi level it is so large that the named shells are a poor description. Most metals' empty p shells aren't projected on, so their neighbours' counts and shares take in part of that weight."]}, "run_times": {"this_property": ["Our DFT code, r²SCAN single point with density of states (8 atoms, 448 k-points, 2,352-point k-mesh for the density of states): 89 s on 16 vCPUs (Intel Xeon)."]}}